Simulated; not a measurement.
{"formula": "InNbS2", "space_group": "P6_3/mmc", "property": "relaxed structure and formation energy", "method": {"name": "r²SCAN", "program": "dft", "known_error": "On compounds other than oxides and halides in our tests, it missed measured formation enthalpies by 0.06 eV per atom and volumes by 1.6% on average. Its competing phases and elements may have used any of our builds. Put on one zero, their energies agreed within 0.13 meV per atom in nine of ten, but about one magnetic run in fifty ended in another state."}, "notes": ["A learned potential took the relaxation's first steps, and DFT finished it. No distortion of lower symmetry was looked for, except any that an order of spins or orbitals brings, so the crystal may be unstable against one.", "The hull is built from a list of measured and predicted phases of these elements, in the same method. Most of those were relaxed by a learned potential and then loosely by DFT, which in a few left the potential's cell as it was.", "In our tests the cohesive energies of 22 transition metals missed by 0.4 eV per atom on average, and a compound carries its elements' errors in proportion.", "The states at the Fermi level are averaged over about 0.1 eV.", "The formation energy is relative to tetragonal In, bcc Nb and orthorhombic S₈."], "caution": "Some of these results are doubtful; see the notes after them.", "values": {"formation_energy_eV_per_atom": -1.04, "energy_above_hull_meV_per_atom": 0, "cohesive_energy_eV_per_atom": 4.73, "band_gap_eV": 0.0, "states_at_fermi_level_per_eV_per_atom": 0.41, "unenhanced_sommerfeld_coefficient_mJ_per_K2_per_mol_of_atoms": 0.97, "density_g_per_cm3": 5.4, "volume_Å3_per_atom": 20.92, "magnetic_order": "none", "dimensions_of_bonding": 3, "is_polar": false, "nearest_neighbours_Å": {"Nb–S": 2.47, "In–S": 2.81}, "neighbours": {"In": "2 S at 2.81 Å (180° apart) and 6 In at 3.32 Å", "Nb": "6 S at 2.47 Å and 6 Nb at 3.32 Å [NbS₆ trigonal prism]", "S": "3 Nb at 2.47 Å and 1 In at 2.81 Å"}, "lowest_mixture_of_other_formulas": [{"formula": "In2Nb3S6", "space_group": "R32", "share_of_atoms": 0.688, "formation_energy_eV_per_atom": -1.112, "structure_is_by_analogy": true}, {"formula": "In2NbS2", "space_group": "R3m", "share_of_atoms": 0.312, "formation_energy_eV_per_atom": -0.841, "structure_is_from": "our own calculations"}], "energy_above_that_mixture_meV_per_atom": -13}, "structure": {"cell": {"a": 3.324, "c": 17.487}, "sites": [["In", "2a", 0, 0, 0], ["Nb", "2c", "1/3", "2/3", 0.25], ["S", "4e", 0, 0, 0.1609]], "relaxed_in": "r²SCAN", "before_relaxation": {"source": "a calculated one from the Alexandria database", "space_group": "P6_3/mmc", "cell": {"a": 3.341, "c": 17.789}, "sites": [["In", "2a", 0, 0, 0], ["Nb", "2c", "1/3", "2/3", 0.25], ["S", "4e", 0, 0, 0.1617]]}}, "notes_on_the_results": {"notes": ["Through its 6 S, Nb shares edges with 6 Nb. That count leaves out In.", "Another structure of this formula, one from the Materials Project in space group P-6m2, lies 4 meV per atom below the crystal, which counts as a tie, and has nearly the same volume.", "No lower state came from starting with parallel or opposed spins."]}, "run_times": {"relaxation_and_ground_state": ["The learned potential PET-MAD, first guess at the structure, which DFT may not use (8 atoms): 9 s on 4 vCPUs (Intel Xeon).", "r²SCAN single point, 9 runs (8 atoms): from 6 s (242 k-points, light settings) to 28 s (242 k-points, spin-polarised, light settings) on 4 vCPUs (Intel Xeon), summing to 2.4 min.", "r²SCAN single point, 3 runs (spin-polarised, light settings): from 10 s (16 atoms, 108 k-points) to 45 s (32 atoms, 72 k-points) on 16 vCPUs (Intel Xeon), summing to 77 s.", "r²SCAN relaxation (8 atoms, 363 k-points, 6 steps): 12 s on 4 vCPUs (Intel Xeon).", "r²SCAN single point with band energies (8 atoms, 432 k-points, bands at 138 k-points): 10 s on 4 vCPUs (Intel Xeon).", "Together these used 32 vCPU-minutes."]}}